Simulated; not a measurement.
{"formula": "La2UPuN6", "space_group": "P2_1/c", "property": "Bader charges", "method": {"name": "r²SCAN, with Bader's analysis of the density", "program": "our DFT code", "known_error": "In our tests on over 100 crystals, our DFT code's and VASP's mean charges of an element differed by 0.01 e in the median, and by about 0.3 e at most, in perchlorates, where our DFT code's match a calculation with all the electrons."}, "notes": ["Sites are numbered by element in the order of the structure's list, and are given only where an element's atoms differ by 0.05 e or more.", "A Bader charge is not an oxidation state: in a salt it's usually smaller, and in an alloy it also counts how the atoms share the space.", "Our own script averages the atoms' charges, and gives any maximum of the density on a bond between two like atoms of a non-metal or metalloid to those atoms.", "The values leave out spin–orbit coupling.", "The remaining notes are on the crystal's structure and ground state.", "A partly filled 5f shell has several states in r²SCAN, and a calculation can end in one that is up to 0.1 eV per atom above the lowest, with another gap and another ranking of the magnetic orders. In our tests against measurement, r²SCAN bound U₂N₃ too strongly, by 0.12 to 0.15 eV per atom, though it had UN's formation energy right.", "r²SCAN puts the filled 5f levels of plutonium too high and the empty ones too low, so the real gap may be much wider than r²SCAN's.", "With spin–orbit coupling a gap in r²SCAN is usually too narrow, so it needn't be nearer the real one than the gap without.", "r²SCAN can choose the wrong magnetic order, or give one to a crystal that really has none."], "caution": "The crystal's structure or ground state is in some doubt; see the notes after the results.", "structure": {"cell": {"a": 5.892, "b": 6.063, "c": 10.256, "beta": 123.97}, "sites": [["La", "4e", 0.2618, 0.0463, 0.7554], ["U", "2a", 0, 0, 0], ["Pu", "2d", 0.5, 0, 0.5], ["N", "4e", 0.1398, 0.0285, 0.2353], ["N", "4e", 0.2902, 0.6846, 0.05], ["N", "4e", 0.3285, 0.1949, 0.0446]], "relaxed_in": "r²SCAN", "starting_structure": "a calculated one from the Alexandria database"}, "values": {"mean_charges_e": {"La": 1.98, "U": 2.49, "Pu": 2.2, "N": -1.44}, "charges_of_unlike_sites_e": {"N1": -1.48, "N2": -1.37, "N3": -1.47}, "mean_basin_volumes_Å3": {"La": 19.2, "U": 15.0, "Pu": 14.6, "N": 14.0}}, "ground_state": {"method": "r²SCAN", "program": "our DFT code", "energy_above_hull_meV_per_atom": 31, "magnetic_order": "ferromagnetic", "kind_of_order_is_decided_in_this_method": false}, "notes_on_the_results": {"notes": ["The remaining notes are on the crystal's structure and ground state.", "The ground state's moments on plutonium are the spins alone, without the orbital moments that spin–orbit coupling brings. The real moments on plutonium, and their order, may be quite different, or they may vanish.", "The magnetic order is undecided, since the lowest states are too close to rank with confidence.", "The gap depends on the order: in r²SCAN and on the same k-points, another state, with opposed spins and no net moment, has a gap that is 0.14 eV wider."]}, "run_times": {"this_property": ["Our DFT code, r²SCAN single point with Bader charges (20 atoms, 144 k-points, spin-polarised): 1.7 min on 16 vCPUs (Intel Xeon)."]}}